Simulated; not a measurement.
{"material": "amorphous SiO₂/largely crystalline HfO₂ with an oxide layer of 75% Sn and 25% Ag", "family": "dipole layers between amorphous silica and largely crystalline hafnia", "design": {"dopant": "Sn", "codopant": "Ag", "share": 25}, "added_cations_1e14_per_cm2": {"Ag": 1.81, "Sn": 5.44}, "method": "Learned potentials made this structure. NEP89 quenched the two films, and PET-MAD relaxed them, and then, with every mass set to 25 u, melted the middle of the stack at 5000 K, held it at 3200 K for 4.5 ps, cooled it to 1400 K in 9 ps and then to 100 K, and relaxed it. r²SCAN at 500 eV (PAW, Γ point, dipole correction) then relaxed it for up to 12 steps, towards 0.12 eV/Å. Atoms tagged 0 stayed where the potentials put them, and those tagged 2 moved as one body. The undoped stacks' and crystalline oxides' values were calculated beforehand in the DFT code, with the same PAW files. A threshold shift is the vacuum step of a blank, which is the same stack with a layer of HfO₂, less this stack's.", "check_against_measurements": "This method missed its check: for six elements, differences between mean shifts were 0.32 V off, where 0.25 was allowed and predicting no change gives 0.44. That supports a large change's direction, and not its size. The other quantities are unchecked. No measured shift was compared for Ag. No measured shift was compared for Sn.", "limits": "There is no silicon channel, gate metal or fixed charge, and the layer was put at the interface by hand. The potentials have no explicit long-range electrostatics. PET-MAD's energies favour large dipoles more than r²SCAN's do, so it probably exaggerates differences between layers. The slab's free faces can set its gap. The melt's height is fixed by an assumed volume for each oxide, which the added thickness mostly repeats.", "note": "This is one small glass. Its step scatters from glass to glass by 0.6 to 1.2 V, depending on the layer, so only the mean of many is a prediction. A state's shares are as the DFT code divides it among the atoms, and another division would give other shares.", "zero_of_the_shifts": "The blank only adds HfO₂ to HfO₂, which should shift nothing, yet its vacuum step lies 0.26 ± 0.05 V from that of the stack with no layer, for an unknown cause. So the zero of these shifts is unsure by about that much, and those from the blank were mostly more negative than the measured ones. This layer's mean shift is negative from the blank and positive from the stack with no layer, so the calculation doesn't show which way it moves a threshold.", "threshold_shift_of_all_cells_V": {"mean": -0.268, "standard_error": 0.071, "cells": 116, "mean_from_the_stack_with_no_layer": 0.018}, "r2SCAN": {"vacuum_step_hafnia_less_silica_eV": -1.747, "slab_gap_eV": 1.847, "highest_filled_state_shares": {"O": 0.45, "Si": 0.01, "Hf": 0.01, "Sn": 0.02, "Ag": 0.51}, "lowest_empty_state_shares": {"O": 0.53, "Si": 0.02, "Hf": 0.05, "Sn": 0.32, "Ag": 0.08}, "threshold_shift_V": -0.149, "largest_force_left_eV_per_angstrom": 0.108, "dopants": {"Ag": {"effective_coordination_number": 4.03, "oxygen_bond_angstrom": 2.408, "share_of_its_oxygens_on_Si": 0.78, "share_of_its_oxygens_on_Hf": 0.11}, "Sn": {"effective_coordination_number": 4.95, "oxygen_bond_angstrom": 2.045, "share_of_its_oxygens_on_Si": 0.32, "share_of_its_oxygens_on_Hf": 0.6}}, "Si_O_Si_bridges": 44, "oxygens_on_one_Si": 9, "O_O_bonds": 0}, "structure_from_the_learned_potentials": {"cell_angstrom": [10.5, 10.5, 29.0], "elements": "O O O O Si Si O Si Si Si Si O O Si O O O O Si O O O Si O O O Si Si O Si Si Si Si O O O O Si O O O Si O Si O O O O Si O O O O O O Si Si O Si O O O O O Si O O O O Si O O Hf O O O O O O O O O O O O O O Hf O Hf O Hf O O Hf O O O O O Hf Hf O Hf O O O O O Hf O Hf Hf Hf O Hf O Hf O Hf O O O O O O Hf Hf Hf O Hf O O O Hf Hf Hf O O O O Hf Hf O Sn Sn O O O O O Ag O Sn Ag O O Sn O O O O Sn O Sn", "tags": "111001101011111101001001001001000101011101111011100000110100111010100101112111121122211222112212121121212222222112221212121211122212112121121112111111111111111111111", "positions_angstrom": [[1.746, 3.792, 10.944], [9.981, 7.153, 12.913], [1.786, 7.567, 14.0], [1.158, 9.436, 7.264], [10.282, 9.322, 8.07], [6.472, 5.961, 12.807], [2.084, 8.934, 16.301], [3.871, 9.848, 6.578], [1.048, 3.884, 12.416], [7.702, 5.45, 6.53], [3.362, 0.438, 9.296], [3.849, 7.38, 10.505], [0.892, 6.235, 10.82], [8.817, 6.351, 13.68], [6.151, 1.702, 13.844], [9.97, 3.636, 12.127], [6.388, 6.367, 6.33], [1.329, 0.624, 11.774], [8.786, 3.986, 8.923], [4.925, 8.612, 6.408], [10.279, 4.499, 9.215], [4.45, 1.598, 8.9], [5.206, 7.167, 7.091], [9.923, 1.642, 10.349], [5.641, 7.363, 8.656], [8.546, 9.056, 5.49], [3.318, 8.62, 11.402], [4.771, 2.083, 7.386], [7.656, 3.997, 5.795], [1.182, 4.942, 9.902], [1.164, 9.407, 5.652], [3.706, 4.853, 7.986], [9.131, 0.048, 5.893], [4.727, 5.067, 9.286], [3.899, 6.18, 7.051], [8.084, 3.477, 10.277], [9.299, 10.493, 7.523], [9.036, 2.628, 11.285], [8.301, 3.334, 14.27], [4.141, 8.854, 12.784], [9.624, 7.906, 7.61], [0.655, 0.609, 10.296], [1.782, 8.285, 11.714], [7.771, 1.896, 13.822], [3.664, 10.074, 10.645], [0.422, 7.996, 5.244], [1.885, 1.091, 9.337], [6.064, 6.388, 11.281], [5.108, 6.519, 9.955], [3.931, 3.467, 7.154], [6.352, 2.299, 7.254], [4.395, 0.877, 6.343], [0.125, 0.099, 5.186], [2.744, 9.601, 5.393], [4.475, 7.7, 15.31], [2.049, 1.2, 13.124], [9.46, 7.758, 5.974], [8.517, 0.717, 14.608], [7.792, 2.586, 6.6], [8.871, 6.288, 5.754], [7.993, 5.374, 12.663], [8.086, 1.722, 12.226], [6.689, 5.773, 16.408], [8.246, 1.367, 5.611], [4.646, 1.523, 14.473], [8.867, 2.793, 7.812], [1.474, 2.696, 13.427], [2.251, 5.004, 8.685], [7.91, 5.144, 8.135], [1.07, 6.911, 12.408], [3.472, 9.816, 8.166], [0.092, 9.7, 9.639], [9.17, 10.365, 16.21], [9.388, 5.748, 15.113], [1.443, 9.404, 23.811], [0.609, 7.528, 17.952], [5.895, 7.678, 18.01], [1.782, 5.82, 16.254], [5.723, 5.995, 19.967], [6.685, 5.906, 23.813], [0.41, 9.3, 19.851], [6.176, 4.126, 18.407], [1.757, 7.654, 21.994], [9.5, 9.409, 23.761], [9.497, 5.913, 23.768], [8.844, 4.552, 17.971], [8.395, 2.446, 20.046], [5.538, 0.656, 23.382], [4.288, 4.163, 21.801], [8.13, 5.909, 22.292], [3.139, 7.619, 18.307], [4.521, 7.649, 19.715], [4.287, 0.656, 21.796], [7.013, 4.158, 21.998], [7.182, 5.99, 18.568], [7.012, 0.657, 21.997], [3.177, 5.784, 20.126], [4.243, 5.916, 23.759], [8.478, 5.815, 20.166], [0.331, 2.121, 19.616], [5.541, 4.158, 23.385], [4.284, 0.767, 19.669], [7.011, 7.658, 22.0], [4.534, 4.145, 19.74], [1.76, 0.656, 21.994], [9.54, 0.658, 21.807], [9.499, 2.407, 23.762], [6.686, 9.408, 23.814], [1.758, 4.16, 21.988], [2.875, 9.405, 22.278], [4.244, 9.409, 23.751], [9.719, 0.448, 19.683], [1.889, 9.281, 18.316], [0.295, 0.656, 23.388], [9.539, 4.16, 21.808], [5.537, 7.657, 23.386], [0.269, 0.132, 17.69], [0.296, 4.157, 23.389], [8.377, 7.671, 18.335], [0.293, 7.655, 23.392], [7.31, 9.325, 16.419], [1.442, 5.902, 23.812], [8.309, 9.452, 20.169], [1.442, 2.41, 23.805], [5.773, 0.642, 18.194], [3.191, 2.513, 20.132], [7.009, 2.221, 18.543], [2.878, 5.908, 22.28], [8.127, 9.408, 22.29], [4.245, 2.408, 23.75], [9.967, 4.089, 19.665], [6.686, 2.407, 23.809], [9.784, 8.669, 15.555], [7.09, 2.904, 16.532], [8.13, 2.407, 22.288], [9.852, 7.524, 19.676], [2.877, 2.409, 22.276], [5.638, 2.351, 20.013], [4.522, 0.084, 15.171], [9.54, 7.654, 21.808], [1.811, 0.106, 14.258], [2.041, 5.827, 18.276], [6.979, 9.397, 18.547], [4.287, 7.656, 21.798], [6.33, 7.711, 15.771], [1.218, 2.038, 17.769], [8.334, 0.547, 18.104], [10.182, 2.334, 16.431], [0.507, 5.836, 19.803], [7.303, 7.225, 13.909], [3.08, 9.489, 20.074], [3.41, 5.536, 14.677], [4.313, 2.779, 15.469], [0.767, 7.432, 15.763], [5.665, 0.062, 12.128], [3.685, 1.511, 13.114], [5.564, 9.382, 19.958], [5.371, 4.182, 16.394], [2.761, 0.776, 18.121], [1.396, 5.333, 13.076], [5.411, 5.244, 13.723], [1.114, 3.979, 18.25], [3.199, 9.14, 14.615], [3.823, 4.612, 17.781], [8.919, 3.884, 16.042]]}, "structure_after_r2SCAN": {"cell_angstrom": [10.5, 10.5, 29.0], "elements": "O O O O Si Si O Si Si Si Si O O Si O O O O Si O O O Si O O O Si Si O Si Si Si Si O O O O Si O O O Si O Si O O O O Si O O O O O O Si Si O Si O O O O O Si O O O O Si O O Hf O O O O O O O O O O O O O O Hf O Hf O Hf O O Hf O O O O O Hf Hf O Hf O O O O O Hf O Hf Hf Hf O Hf O Hf O Hf O O O O O O Hf Hf Hf O Hf O O O Hf Hf Hf O O O O Hf Hf O Sn Sn O O O O O Ag O Sn Ag O O Sn O O O O Sn O Sn", "tags": "111001101011111101001001001001000101011101111011100000110100111010100101112111121122211222112212121121212222222112221212121211122212112121121112111111111111111111111", "positions_angstrom": [[1.715, 3.682, 10.903], [9.884, 6.934, 12.838], [1.68, 7.405, 13.893], [1.158, 9.436, 7.264], [10.282, 9.322, 8.07], [6.395, 5.772, 12.725], [1.959, 8.625, 16.177], [3.871, 9.848, 6.578], [1.022, 3.741, 12.38], [7.702, 5.45, 6.53], [3.353, 0.434, 9.292], [3.778, 7.317, 10.428], [0.877, 6.144, 10.789], [8.735, 6.097, 13.582], [6.07, 1.421, 13.683], [9.944, 3.46, 12.128], [6.388, 6.367, 6.33], [1.219, 0.532, 11.769], [8.786, 3.986, 8.923], [4.925, 8.612, 6.408], [10.283, 4.462, 9.188], [4.45, 1.598, 8.9], [5.206, 7.167, 7.091], [9.902, 1.602, 10.25], [5.641, 7.363, 8.656], [8.546, 9.056, 5.49], [3.22, 8.537, 11.336], [4.771, 2.083, 7.386], [7.656, 3.997, 5.795], [1.183, 4.86, 9.88], [1.164, 9.407, 5.652], [3.706, 4.853, 7.986], [9.131, 0.048, 5.893], [4.739, 5.037, 9.266], [3.899, 6.18, 7.051], [8.075, 3.454, 10.261], [9.299, 10.493, 7.523], [8.994, 2.523, 11.221], [8.2, 3.044, 14.126], [4.049, 8.711, 12.717], [9.624, 7.906, 7.61], [0.628, 0.568, 10.266], [1.688, 8.202, 11.664], [7.684, 1.608, 13.652], [3.592, 10.012, 10.622], [0.422, 7.996, 5.244], [1.874, 1.076, 9.344], [6.015, 6.359, 11.254], [5.077, 6.498, 9.924], [3.931, 3.467, 7.154], [6.352, 2.299, 7.254], [4.395, 0.877, 6.343], [0.125, 0.099, 5.186], [2.744, 9.601, 5.393], [4.337, 7.436, 15.168], [1.981, 1.057, 13.104], [9.46, 7.758, 5.974], [8.397, 0.391, 14.41], [7.792, 2.586, 6.6], [8.871, 6.288, 5.754], [7.895, 5.138, 12.564], [8.025, 1.533, 12.059], [6.567, 5.443, 16.249], [8.246, 1.367, 5.611], [4.586, 1.232, 14.342], [8.867, 2.793, 7.812], [1.491, 2.584, 13.41], [2.251, 5.004, 8.685], [7.91, 5.144, 8.135], [1.003, 6.791, 12.355], [3.472, 9.816, 8.166], [0.087, 9.651, 9.637], [9.022, 10.053, 16.034], [9.3, 5.452, 14.995], [1.283, 9.019, 23.634], [0.453, 7.158, 17.781], [5.738, 7.324, 17.843], [1.683, 5.504, 16.072], [5.57, 5.629, 19.807], [6.525, 5.52, 23.637], [0.247, 8.928, 19.689], [6.011, 3.768, 18.241], [1.597, 7.268, 21.817], [9.34, 9.024, 23.584], [9.337, 5.528, 23.592], [8.696, 4.198, 17.815], [8.239, 2.069, 19.864], [5.378, 0.271, 23.206], [4.128, 3.778, 21.624], [7.97, 5.524, 22.115], [2.974, 7.249, 18.155], [4.367, 7.28, 19.545], [4.127, 0.271, 21.619], [6.853, 3.773, 21.821], [7.027, 5.624, 18.418], [6.852, 0.272, 21.821], [3.015, 5.4, 19.952], [4.083, 5.531, 23.582], [8.326, 5.432, 19.996], [0.188, 1.757, 19.449], [5.382, 3.772, 23.209], [4.14, 0.394, 19.49], [6.852, 7.273, 21.824], [4.373, 3.771, 19.571], [1.601, 0.271, 21.817], [9.38, 0.272, 21.631], [9.339, 2.022, 23.586], [6.526, 9.023, 23.637], [1.598, 3.775, 21.812], [2.715, 9.02, 22.101], [4.084, 9.023, 23.574], [9.558, 0.086, 19.517], [1.733, 8.922, 18.174], [0.135, 0.27, 23.212], [9.379, 3.775, 21.632], [5.377, 7.272, 23.21], [0.113, -0.225, 17.542], [0.136, 3.771, 23.213], [8.22, 7.298, 18.175], [0.133, 7.269, 23.215], [7.185, 8.985, 16.271], [1.282, 5.517, 23.635], [8.157, 9.087, 19.995], [1.282, 2.024, 23.628], [5.621, 0.27, 18.026], [3.034, 2.139, 19.953], [6.855, 1.857, 18.355], [2.718, 5.522, 22.104], [7.968, 9.022, 22.113], [4.085, 2.023, 23.573], [9.82, 3.716, 19.503], [6.526, 2.022, 23.633], [9.675, 8.367, 15.407], [6.952, 2.581, 16.369], [7.97, 2.022, 22.112], [9.696, 7.151, 19.503], [2.717, 2.024, 22.099], [5.486, 1.984, 19.826], [4.471, -0.188, 15.071], [9.38, 7.269, 21.631], [1.741, -0.019, 14.26], [1.891, 5.457, 18.107], [6.829, 9.044, 18.391], [4.127, 7.271, 21.621], [6.177, 7.386, 15.653], [1.064, 1.666, 17.592], [8.181, 0.192, 17.936], [10.001, 1.957, 16.285], [0.353, 5.463, 19.628], [7.212, 6.964, 13.833], [2.934, 9.115, 19.905], [3.346, 5.244, 14.576], [4.217, 2.475, 15.334], [0.651, 7.12, 15.616], [5.631, -0.15, 11.918], [3.618, 1.259, 13.004], [5.416, 9.008, 19.8], [5.23, 3.886, 16.234], [2.608, 0.402, 17.966], [1.344, 5.196, 13.02], [5.304, 5.022, 13.577], [0.946, 3.609, 18.05], [3.091, 8.934, 14.524], [3.671, 4.272, 17.623], [8.787, 3.556, 15.896]]}, "run_times": ["melt and quench of 2 cells with the learned potential PET-MAD, 64 runs (165 atoms): 2,189 to 5,012 s each on 4 vCPUs (AMD EPYC, Intel Xeon).", "r²SCAN relaxation, 127 runs (165 atoms): 136 to 1,533 s each on 16 vCPUs (AMD EPYC, Intel Xeon).", "HSE06 single point, 4 runs (165 atoms): 758 to 1,166 s each on 16 vCPUs (Intel Xeon)."]}